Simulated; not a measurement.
{"formula": "CeAcVN4", "space_group": "Cmcm", "property": "relaxed structure and formation energy", "method": {"name": "r²SCAN", "program": "dft", "known_error": "On compounds other than oxides and halides in our tests, it missed measured formation enthalpies by 0.06 eV per atom and volumes by 1.6% on average."}, "notes": ["A learned potential took the relaxation's first steps, and DFT finished it. No distortion of lower symmetry was looked for, except any that an order of spins or orbitals brings, so the crystal may be unstable against one.", "The values with spin–orbit coupling rest on a further run, with no atom moved. All the others leave it out.", "The hull is built from a list of measured and predicted phases of these elements, in the same method. Most of those were relaxed by a learned potential and then loosely by DFT, which in a few left the potential's cell as it was.", "In our tests the cohesive energies of 22 transition metals missed by 0.4 eV per atom on average, and a compound carries its elements' errors in proportion.", "A label such as N1 counts that element's sites, in the structure's order.", "The formation energy is relative to fcc Ce, fcc Ac, bcc V and N₂ molecules.", "Our list of phases has no other structure of this formula, so none was compared.", "r²SCAN leaves the 4f electron of trivalent Ce at the Fermi level, which can make an insulator a metal. A partly filled 4f shell has several states in r²SCAN, and a calculation can end in one that is up to 0.1 eV per atom above the lowest.", "Actinium has no stable isotope, so this crystal is radioactive."], "caution": "Some of these results are doubtful; see the notes after them.", "structure": {"cell": {"a": 5.416, "b": 13.111, "c": 5.501}, "sites": [["Ce", "4c", 0, 0.1063, 0.25], ["Ac", "4c", 0, 0.3913, 0.25], ["V", "4c", 0, 0.7295, 0.25], ["N", "4c", 0, 0.5948, 0.25], ["N", "4c", 0, 0.9457, 0.25], ["N", "8d", 0.25, 0.25, 0]], "relaxed_in": "r²SCAN", "before_relaxation": {"source": "a calculated one from the Alexandria database", "space_group": "Cmcm", "cell": {"a": 5.431, "b": 13.146, "c": 5.525}, "sites": [["Ce", "4c", 0, 0.1064, 0.25], ["Ac", "4c", 0, 0.3913, 0.25], ["V", "4c", 0, 0.7298, 0.25], ["N", "4c", 0, 0.5934, 0.25], ["N", "4c", 0, 0.9445, 0.25], ["N", "8d", 0.25, 0.25, 0]]}}, "values": {"formation_energy_eV_per_atom": -1.389, "energy_above_hull_meV_per_atom": 41, "cohesive_energy_eV_per_atom": 5.86, "band_gap_eV": 0.0, "states_at_fermi_level_per_eV_per_atom": 0.07, "unenhanced_sommerfeld_coefficient_mJ_per_K2_per_mol_of_atoms": 0.15, "density_g_per_cm3": 8.06, "volume_Å3_per_atom": 13.95, "magnetic_order": "none", "formation_energy_with_spin_orbit_eV_per_atom": -1.39, "band_gap_with_spin_orbit_eV": 0.0, "states_at_fermi_level_with_spin_orbit_per_eV_per_atom": 0.07, "dimensions_of_bonding": 3, "is_polar": false, "nearest_neighbours_Å": {"V–N": 1.77, "Ce–N": 2.11, "Ac–N": 2.67}, "neighbours": {"Ce": "9 N (1 at 2.11 and 8 at 2.70 to 2.83 Å), 4 V (2 at 3.15 and 2 at 3.49 Å), 7 Ac (1 at 3.74, 4 at 3.86 and 2 at 3.91 Å) and 2 Ce at 3.92 Å", "Ac": "9 N at 2.67 to 2.80 Å, 4 V (2 at 3.17 and 2 at 3.44 Å), 7 Ce (1 at 3.74, 4 at 3.86 and 2 at 3.91 Å) and 2 Ac at 3.96 Å", "V": "6 N (1 at 1.77, 4 at 1.95 and 1 at 2.83 Å), 4 Ce (2 at 3.15 and 2 at 3.49 Å) and 4 Ac (2 at 3.17 and 2 at 3.44 Å)", "N1": "1 V at 1.77 Å, 3 Ac (1 at 2.67 and 2 at 2.76 Å) and 2 Ce at 2.71 Å", "N2": "3 Ce (1 at 2.11 and 2 at 2.83 Å), 2 Ac at 2.80 Å and 1 V at 2.83 Å", "N3": "2 V at 1.95 Å (180° apart), 2 Ac at 2.68 Å and 2 Ce at 2.70 Å"}, "shortest_distances_of_other_pairs_Å": {"V–V": 3.9}, "lowest_mixture_of_other_formulas": [{"formula": "Ac3V2N6", "space_group": "I4/mmm", "share_of_atoms": 0.524, "formation_energy_eV_per_atom": -1.418, "structure_is_by_analogy": true}, {"formula": "Ce3VN5", "space_group": "I4/mcm", "share_of_atoms": 0.429, "formation_energy_eV_per_atom": -1.603, "structure_is_from": "Alexandria"}, {"formula": "N2", "space_group": "Pa-3", "share_of_atoms": 0.048, "formation_energy_eV_per_atom": -0.016, "structure_is_from": "the Materials Project"}], "energy_above_that_mixture_meV_per_atom": 41}, "notes_on_the_results": {"notes": ["The states at the Fermi level are averaged over about 0.1 eV. Its bands overlap so little that this average may be what gives it most of them, so they and the Sommerfeld coefficient are only rough.", "Through its 9 N, Ce shares faces with 5 Ac and 4 V, edges with 2 Ce and 2 Ac, and corners with 8 Ce and 1 V. Through its 9 N, Ac shares faces with 5 Ce and 4 V, edges with 2 Ce and 2 Ac, and corners with 8 Ac and 1 V. Through its 6 N, V shares faces with 4 Ce and 4 Ac, and corners with 1 Ce, 1 Ac and 4 V (V–N–V 180°).", "No lower state came from starting with parallel spins.", "Any gap is under 0.05 eV, as the valence and conduction bands touch or nearly do.", "With spin–orbit coupling it has no gap, as the valence and conduction bands overlap by at least 0.02 eV. Without it there is none, as they overlap by at least 0.02 eV. The two overlaps come from different k-points, so a change in them needn't all be the coupling's.", "Its bands, in r²SCAN, touch or overlap only slightly, and that functional can close a real gap."]}, "run_times": {"relaxation_and_ground_state": ["The learned potential PET-OMat, first guess at the structure, which DFT may not use (14 atoms): 12 s on 4 vCPUs (AMD EPYC).", "r²SCAN single point, 5 runs (14 atoms): from 40 s (160 k-points, light settings) to 2.3 min (160 k-points, spin-polarised, light settings) on 4 vCPUs (Intel Xeon), summing to 6.6 min.", "r²SCAN single point (14 atoms, 480 k-points): 29 s on 16 vCPUs (Intel Xeon).", "r²SCAN relaxation (14 atoms, 200 k-points, 12 steps): 87 s on 16 vCPUs (Intel Xeon).", "r²SCAN single point with band energies, 4 runs (14 atoms, 216 k-points): from 17 s (bands at 90 k-points) to 50 s (bands at 625 k-points) on 16 vCPUs (Intel Xeon), summing to 1.8 min.", "r²SCAN single point with density of states (14 atoms, 162 k-points, 1,296-point k-mesh for the density of states): 21 s on 16 vCPUs (Intel Xeon).", "r²SCAN+SOC single point with density of states (14 atoms, 162 k-points, 1,296-point k-mesh for the density of states): 5.6 min on 16 vCPUs (Intel Xeon).", "r²SCAN+SOC single point with band energies (14 atoms, 162 k-points, bands at 14 k-points): 84 s on 16 vCPUs (Intel Xeon).", "Together these used 3.4 vCPU-hours."]}}